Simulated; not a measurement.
{"formula": "Ti2Cu", "space_group": "I4/mmm", "property": "shifts of the vibrations at Γ with pressure", "method": {"name": "harmonic modes at Γ, from force constants by perturbation theory in r²SCAN, in cells with 2% less and more volume, with the shape and atoms relaxed", "program": "The DFT code, with our own scripts for the modes and their slopes", "known_error": "In our only test on a metal, Sb, the slope was nearly twice the measured one, while in 14 insulators without moments, half of 62 measured slopes, all under 10 cm⁻¹ per GPa, were met within 0.4."}, "notes": ["A Grüneisen parameter is −d ln ν/d ln V, and a slope is that times the frequency over the bulk modulus, both at zero pressure and 0 K.", "In our tests, two codes' Grüneisen parameters differed by up to 0.15 for lines above 170 cm⁻¹, and mostly by up to 0.4 for those from 90 to 150, and none under 90 was compared. For a line near 90 cm⁻¹ that pressure softens fast, they were −5.9 and −4.4.", "The k-points can move a metal's low modes far: in our tests a denser mesh raised one by half in one metal, and made a large imaginary one real in another."], "caution": "Some of these results are doubtful; see the notes after them.", "values": {"highest_mode_slope_cm-1_per_GPa": 3.1, "highest_mode_gruneisen_parameter": 1.41, "least_gruneisen_parameter_of_modes_from_50_cm-1": 1.06, "modes": [{"frequency_cm-1": 165, "symmetry": "A2u", "allowed_in": "infrared", "gruneisen_parameter": 2.4, "slope_cm-1_per_GPa": 3.0, "kinetic_energy_and_motion": "Cu 60%, Ti 40%"}, {"frequency_cm-1": 175, "symmetry": "Eu", "allowed_in": "infrared", "gruneisen_parameter": 1.72, "slope_cm-1_per_GPa": 2.2, "kinetic_energy_and_motion": "Cu 60%, Ti 40%"}, {"frequency_cm-1": 245, "symmetry": "Eg", "allowed_in": "Raman", "gruneisen_parameter": 1.06, "slope_cm-1_per_GPa": 1.9, "kinetic_energy_and_motion": "Ti 100%"}, {"frequency_cm-1": 299, "symmetry": "A1g", "allowed_in": "Raman", "gruneisen_parameter": 1.41, "slope_cm-1_per_GPa": 3.1, "kinetic_energy_and_motion": "Ti 100%"}], "bulk_modulus_GPa": 134, "percent_change_of_axes_for_1_percent_of_volume": {"a": 0.33, "c": 0.33}}, "structure": {"cell": {"a": 2.922, "c": 10.681}, "sites": [["Ti", "4e", 0, 0, 0.3387], ["Cu", "2a", 0, 0, 0]], "relaxed_in": "r²SCAN", "starting_structure": "a calculated one from the Materials Project"}, "ground_state": {"method": "r²SCAN", "program": "dft", "energy_above_hull_meV_per_atom": 0, "magnetic_order": "none"}, "notes_on_the_results": {"notes": ["If it's really a metal, free electrons largely hide the infrared lines.", "A separate calculation of its harmonic spectrum, by frozen waves, found no imaginary mode at its own wavevectors."]}, "run_times": {"this_property": ["r²SCAN relaxation in a fixed cell, 5 runs (3 atoms, 4,608 k-points): from 7 s (1 step) to 28 s (3 steps) on 16 vCPUs, summing to 72 s.", "r²SCAN DFPT Γ-point phonons with their ground state, 3 runs (3 atoms, 4,608 k-points): 5.7 to 7.5 min each on 16 vCPUs (AMD EPYC), summing to 20 min.", "Together these used 5.6 vCPU-hours."]}}